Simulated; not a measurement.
{"formula": "RbTl(HF2)2", "space_group": "I422", "property": "orbital make-up of the electronic states", "method": {"name": "r²SCAN, with Löwdin's projections of the states", "program": "our DFT code", "known_error": "In our tests on 61 crystals, our DFT code and VASP agreed within 0.05 eV on a centre and 1 point on a share nine times in ten, but another choice of orbitals often changes a share by 10 to 60% of itself, and typically moves a centre by 0.1 eV, or by 0.3 for an early metal's d and 0.7 for a metal's p."}, "notes": ["Our DFT code projects the states on free atoms' orbitals, made orthogonal by Löwdin's method, and our own script averages over energy, so counts and shares are approximate.", "A shell's centre is the mean energy of the middle 80% of its filled states, over all its element's atoms, and its marks are the means around their 10% and 90% points. Its count includes its share of the bonds, so a formally empty shell has one too.", "What a shell has below the lowest energy that is counted, as in the 2s bands of N, O and F, is left out, so its count can be short.", "Energies are from the valence-band top, and states are counted down to −12 eV, or −17 for Rb 4p and Tl 6s. A shell may have gaps between its marks, so its centre is a mean and needn't be a level. Weight in a distant band can pull a mark far out, and the centre too.", "The shares of the highest filled and the lowest empty state are means over any states that are degenerate with them. Those within 0.3 eV can differ, since a flatter band nearby can outweigh that state.", "The rest of the states lies in shells that aren't named, such as most elements' outer s, or in no orbital, as between the atoms. Most metals' empty p shells aren't projected on, so their neighbours' counts and shares take in part of that weight.", "These states are calculated without spin–orbit coupling, which would split Rb 4p and Tl 6p.", "The remaining notes are on the crystal's structure and ground state.", "Without spin–orbit coupling, the gap in r²SCAN of a halide of Tl or Pb is typically about 10% too narrow.", "With spin–orbit coupling a gap in r²SCAN is usually too narrow, so it needn't be nearer the real one than the gap without."], "structure": {"cell": {"a": 5.808, "c": 7.261}, "sites": [["Rb", "2a", 0, 0, 0], ["Tl", "2b", 0, 0, 0.5], ["H", "4d", 0, 0.5, 0.25], ["F", "8j", 0.1387, 0.6387, 0.25]], "relaxed_in": "r²SCAN", "starting_structure": "a calculated one from the Open Quantum Materials Database"}, "values": {"filled_shells": {"Rb 4p": {"electrons_per_atom": 6.0, "centre_eV": -8.27, "lower_mark_eV": -8.3, "upper_mark_eV": -8.0}, "Tl 6s": {"electrons_per_atom": 1.9, "centre_eV": -2.17, "lower_mark_eV": -4.3, "upper_mark_eV": -0.4}, "Tl 6p": {"electrons_per_atom": 0.4, "centre_eV": -3.3, "lower_mark_eV": -7.7, "upper_mark_eV": -2.0}, "H 1s": {"electrons_per_atom": 0.3, "centre_eV": -6.44, "lower_mark_eV": -6.6, "upper_mark_eV": -6.3}, "F 2p": {"electrons_per_atom": 5.7, "centre_eV": -2.81, "lower_mark_eV": -6.0, "upper_mark_eV": -2.0}}, "shares_within_0.3_eV_of_the_valence_band_top_percent": {"Tl 6s": 52, "F 2p": 46, "Tl 6p": 1, "the rest": 1}, "shares_within_0.3_eV_of_the_conduction_band_bottom_percent": {"Tl 6p": 79, "F 2p": 4, "H 1s": 1, "Tl 6s": 1, "the rest": 14}, "shares_of_the_highest_filled_state_percent": {"Tl 6s": 52, "F 2p": 47, "the rest": 1}, "shares_of_the_lowest_empty_state_percent": {"Tl 6p": 87, "H 1s": 2, "F 2p": 1, "the rest": 10}}, "ground_state": {"method": "r²SCAN", "program": "our DFT code", "energy_above_hull_meV_per_atom": 1, "magnetic_order": "none"}, "notes_on_the_results": {"notes": ["The highest energy at which Rb 4p holds most of the states is −8.18 eV, and the next band begins 1.50 eV above that."]}, "run_times": {"this_property": ["Our DFT code, r²SCAN single point with density of states (8 atoms, 6×6×6 k-mesh, 14×14×14 k-mesh for the density of states): 19 s on 16 vCPUs (Intel Xeon)."]}}